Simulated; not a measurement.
{"formula": "Ba3GeS5", "space_group": "Pnma", "property": "relaxed structure and ground state", "method": {"name": "revPBE+D3", "program": "dft", "in_general": "The crystal is relaxed with density functional theory in a plane-wave PAW code, using revPBE+D3, with spin. That is revPBE, a GGA functional, with the D3(BJ) correction for dispersion forces. DFT starts from a learned potential's guess (PET-MAD or PET-OMat) where that lies near the starting structure, and from the starting structure too where the guess goes far. A few collinear magnetic orders are tried wherever a moment survives, and the relaxation keeps the starting symmetry unless such an order lowers it. All this is at 0 K, for perfectly ordered crystals, without zero-point energy, spin–orbit coupling or a Hubbard U."}, "structure": {"cell": {"a": 11.876, "b": 9.542, "c": 8.566}, "sites": [["Ba", "4c", 0.0195, 0.25, 0.1139], ["Ba", "8d", 0.1833, 0.0176, 0.5762], ["Ge", "4c", 0.401, 0.25, 0.8049], ["S", "4c", 0.2158, 0.25, 0.8475], ["S", "4c", 0.2648, 0.25, 0.317], ["S", "4c", 0.5011, 0.25, 0.0212], ["S", "8d", 0.0539, 0.5584, 0.1776]], "relaxed_in": "revPBE+D3", "starting_structure": "a measured one from the Crystallography Open Database", "before_relaxation": {"space_group": "Pnma", "cell": {"a": 12.053, "b": 9.55, "c": 8.598}, "sites": [["Ba", "4c", 0.0215, 0.25, 0.1114], ["Ba", "8d", 0.1808, 0.0182, 0.5771], ["Ge", "4c", 0.4008, 0.25, 0.805], ["S", "4c", 0.2196, 0.25, 0.851], ["S", "4c", 0.2664, 0.25, 0.3186], ["S", "4c", 0.4972, 0.25, 0.0214], ["S", "8d", 0.0571, 0.5592, 0.1806]]}}, "values": {"volume_Å3_per_atom": 26.97, "density_g_per_cm3": 4.41, "formation_energy_eV_per_atom": -1.732, "band_gap_eV": 2.11, "least_direct_gap_eV": 2.2, "magnetic_order": "none"}, "measured": ["Measured at an unlisted temperature: a = 12.053 Å, b = 9.550 Å and c = 8.598 Å (Pan et al., Journal of Solid State Chemistry, 2014; COD 1562237). The relaxed volume is 1.9% smaller. In the measured cell, the relaxed fractional coordinates put every atom within 0.06 Å of its measured place."], "notes_on_the_results": {"notes": ["Relaxed Ba₃GeS₅: space group Pnma, 36 atoms in the primitive cell, 26.97 Å³ per atom, 4.41 g/cm³", "Neighbours: Ba1 has 8 S at 3.02 to 3.39 Å [distorted BaS₈ triangular dodecahedron]. Ba2 has 9 S at 3.21 to 3.81 Å and 1 Ge at 3.60 Å. Ge has 4 S (3 at 2.20 and 1 at 2.23 Å) [GeS₄ tetrahedron, angles 107 to 113°]. S1 and S3 have 1 Ge at 2.20 to 2.23 Å and 5 Ba at 3.13 to 3.43 Å. S2 has 6 Ba at 3.08 to 3.39 Å. S4 has 1 Ge at 2.20 Å and 5 Ba at 3.02 to 3.81 Å.", "Formation energy: −1.732 eV per atom, from bcc Ba (space group Im-3m), Ge (space group Fd-3m) and orthorhombic S₈ (space group Fddd).", "Magnetism: no moments survive from a start with parallel spins.", "Band gap (revPBE+D3): 2.11 eV, indirect, from Γ to a point near k = (0, 0, 0.42). The least direct gap is 2.20 eV, at a point near k = (0, 0, 0.25). Here k is in the reciprocal axes of the conventional cell."]}, "run_times": {"this_calculation": ["The learned potential PET-MAD, first guess at the structure, which DFT may not use (36 atoms): 13 s on 4 vCPUs (AMD EPYC).", "revPBE+D3 single point (36 atoms, 12 k-points, spin-polarised): 38 s on 4 vCPUs (AMD EPYC).", "revPBE+D3 single point (36 atoms, 54 k-points): 14 s on 16 vCPUs (AMD EPYC).", "revPBE+D3 relaxation (36 atoms, 12 k-points, 7 steps): 24 s on 16 vCPUs (Intel Xeon).", "revPBE+D3 single point with band energies, 2 runs (36 atoms, 12 k-points): 10 s (bands at 15 k-points) and 21 s (bands at 48 k-points) on 16 vCPUs (AMD EPYC).", "revPBE+D3 single point with band energies (36 atoms, 12 k-points, bands at 7 k-points): 25 s on 4 vCPUs (AMD EPYC).", "s-dftd3, D3 dispersion energies at several volumes (36 atoms): 1 s on 4 vCPUs (AMD EPYC).", "Together these used 24 vCPU-minutes."]}}